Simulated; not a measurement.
{"formula": "YPdBi", "space_group": "F-43m", "property": "band gap under pressure", "method": {"name": "r²SCAN, from cells of slightly less and more volume with the shape and atoms relaxed, at 0 K", "program": "dft", "known_error": "In our tests of r²SCAN on nine mostly stiff crystals without moments, the gap's dE/d ln V was on average 1.0 eV from the measured one and its dE/dP 7 meV per GPa, though a soft crystal's error per GPa can be many times that."}, "notes": ["The remaining notes are on the crystal's structure and ground state.", "The ground state's two gaps alone don't show whether spin–orbit coupling has inverted the bands.", "Without spin–orbit coupling, the gap in r²SCAN of a compound of Pb, Bi or Po can be far wider than the real one, as it is in PbTe and Bi₂Te₃.", "With spin–orbit coupling a gap in r²SCAN is usually too narrow, unless the bands are inverted, so it needn't be nearer the real one than the gap without."], "caution": "Some of these results are doubtful; see the notes after them.", "values": {"gap_slope_with_pressure_meV_per_GPa": null, "gap_slope_with_log_volume_eV": null, "least_direct_gap_slope_with_log_volume_eV": -6.59, "hydrostatic_bulk_modulus_GPa": 86.3}, "structure": {"cell": {"a": 6.686}, "sites": [["Y", "4a", 0, 0, 0], ["Pd", "4c", 0.25, 0.25, 0.25], ["Bi", "4b", 0.5, 0.5, 0.5]], "relaxed_in": "r²SCAN", "starting_structure": "a calculated one from the Materials Project"}, "ground_state": {"method": "r²SCAN", "program": "dft", "energy_above_hull_meV_per_atom": 0, "band_gap_eV": 0.18, "band_gap_with_spin_orbit_eV": 0.06, "magnetic_order": "none"}, "notes_on_the_results": {"notes": ["With 1% less and more volume (steps of 0.01 in ln V), and the shape and atoms relaxed, the pressure changes by +0.88 and −0.84 GPa, which is a bulk modulus of 86.3 GPa.", "The r²SCAN gap changes by +21 meV when squeezed and by −65 meV when stretched. Those make no single slope, as the bottom of the conduction bands moves to another k-point when squeezed. The squeezed side alone gives a dE/d ln V of −2.05 eV and the stretched side −6.52, and neither counts as a result.", "The least direct gap changes by +67 meV when squeezed and by −65 meV when stretched, so its dE/d ln V is −6.59 eV and its dE/dP is 76.3 meV per GPa.", "Spin–orbit coupling more than halves the gap in r²SCAN, so these values, which leave it out, may be far off."]}, "run_times": {"this_property": ["r²SCAN relaxation in a fixed cell, 3 runs (3 atoms, 8×8×8 k-mesh, 1 step): 3 to 4 s each on 4 vCPUs (AMD EPYC), summing to 10 s.", "r²SCAN single point with band energies, 3 runs (3 atoms, 7×7×7 k-mesh): from 3 s (bands at 72 k-points) to 3 s (bands at 68 k-points) on 4 vCPUs (AMD EPYC), summing to 9 s.", "Together these used 76 vCPU-seconds."]}}